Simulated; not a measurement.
{"formula": "MgAuIn", "space_group": "P-62m", "property": "Bader charges", "method": {"name": "r²SCAN, with Bader's analysis of the density", "program": "our DFT code", "known_error": "In our tests on over 100 crystals, our DFT code's and VASP's mean charges of an element differed by 0.01 e in the median, and by about 0.3 e at most, in perchlorates, where our DFT code's match a calculation with all the electrons."}, "notes": ["Sites are numbered by element in the order of the structure's list, and are given only where an element's atoms differ by 0.05 e or more.", "A Bader charge is not an oxidation state: in a salt it's usually smaller, and in an alloy it also counts how the atoms share the space.", "Our own script averages the atoms' charges, and gives any maximum of the density on a bond between two like atoms of a non-metal or metalloid to those atoms.", "Electrons between the atoms, as in an electride, count as an atom's unless the density has a maximum there.", "The values leave out spin–orbit coupling."], "values": {"mean_charges_e": {"Mg": 1.59, "Au": -1.69, "In": 0.1}, "charges_of_unlike_sites_e": {"Au1": -1.53, "Au2": -1.77}, "mean_basin_volumes_Å3": {"Mg": 6.7, "Au": 30.9, "In": 23.0}}, "structure": {"cell": {"a": 7.722, "c": 3.522}, "sites": [["Mg", "3f", 0.3836, 0, 0], ["Au", "1a", 0, 0, 0], ["Au", "2d", "1/3", "2/3", 0.5], ["In", "3g", 0.7163, 0, 0.5]], "relaxed_in": "r²SCAN", "starting_structure": "a calculated one from the Open Quantum Materials Database"}, "ground_state": {"method": "r²SCAN", "program": "our DFT code", "energy_above_hull_meV_per_atom": 48, "magnetic_order": "none"}, "notes_on_the_results": {"notes": ["The remaining notes are on the crystal's structure and ground state.", "The crystal lies 48 meV per atom above another structure of this formula, one from Alexandria in space group F-43m."]}, "run_times": {"this_property": ["Our DFT code, r²SCAN single point with Bader charges (9 atoms, 686 k-points): 39 s on 4 vCPUs (AMD EPYC)."]}}